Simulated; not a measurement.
{"series": "Wet etching of SiF₃–OHf(OH)₃, with 3 further water molecules", "what_changes": "the etchant", "about": "These values are gathered from the members' own records, and the series may have further members that aren't given here. A pair of members is compared in the methods that have both. The methods disagree on it if two put it in opposite orders, each by more than any stated margin, and it's otherwise too close to tell if one is within that margin. Signs are counted likewise. A percentage is null where the mean size is within the margin. Agreement between methods doesn't show that they're right.", "quantities": [{"quantity": "the free-energy barrier at 25 °C, in kJ/mol, as the largest rise from the separate reactants, their complex or an intermediate", "methods_and_checks": ["Each cluster is a free molecule, whose name gives the bond that breaks after a dash, or as atoms 1 and 2 of its SMILES, and one step's rate isn't a film's etch rate. The functionals' values are def2-TZVPD single points by PySCF 2.15.1, in SMD water unless another continuum is named, on B3LYP-D4's structures, which a learned potential proposed, and with B3LYP-D4's vibrations. Any CCSD(T) is Psi4 1.11's DLPNO, with MP2's correction to the basis limit and ωB97M-V's solvation. The separate reactants are the cluster alone, and the etchant with its waters, each at 1 mol/L but for water, which is pure. Every method's barrier is along the path whose top is the lowest found by ωB97M-V, though it may start from a minimum beside that path, and every method's highest free energy is on that same path, which needn't be the lowest by the other methods. These calculations missed their check against measurements. ωB97M-V's barriers are 13 kJ/mol (17%) off on average for molecules in water, and order 49 of 53 clearly different pairs rightly, but its differences are about as far off as the measured ones are large. Against films' etch rates it's 27 kJ/mol (30%) off for Si, Ge and their compounds, and 44 (54%) too low for metals' oxides. It orders only 24 of 35 clear pairs of films rightly, and wrongly makes nitride faster than silica in dilute HF, and Ge slower than Si in H₂O₂.", "A metal starts with at most four neighbours here, fewer than it has in many solids, and so may react far more easily than its film. Its levels include its uptake of water, which is taken to be fast, so they aren't like for like with a nonmetal's. It can take up only the case's own few waters, which it shares with any second metal, so it may still have too few.", {"for": ["OH⁻", "H₃O⁺ (hydrolysis)", "water, helped by H₃PO₄"], "about": "Water's own path also runs in such a bath, so a barrier above water's doesn't mean that this etchant slows the step."}, {"for": ["HF with H₃O⁺"], "about": "The etchant's parts start together, and the cost of bringing them together from a dilute bath is left out."}], "members": [{"member": "water", "note": "Associative.", "ωB97M-V": 45.1, "PBE0-D3(BJ)": 48.2, "r²SCAN-D4": 44.9, "LC-ωPBE-D3(BJ)": 47.3}, {"member": "OH⁻", "note": "Associative.", "ωB97M-V": 44.3, "PBE0-D3(BJ)": 46.4, "r²SCAN-D4": 42.7, "LC-ωPBE-D3(BJ)": 45.1, "ωB97M-V in C-PCM": 45.9}, {"member": "H₃O⁺ (hydrolysis)", "note": "Associative.", "ωB97M-V": 45.5, "PBE0-D3(BJ)": 47.4, "r²SCAN-D4": 38.6, "LC-ωPBE-D3(BJ)": 41.0, "ωB97M-V in C-PCM": 59.7}, {"member": "HF", "note": "Associative.", "ωB97M-V": 43.3, "PBE0-D3(BJ)": 39.0, "r²SCAN-D4": 37.9, "LC-ωPBE-D3(BJ)": 39.6, "ωB97M-V in C-PCM": 37.5}, {"member": "F⁻", "note": "Associative.", "ωB97M-V": 42.7, "PBE0-D3(BJ)": 40.4, "r²SCAN-D4": 38.3, "LC-ωPBE-D3(BJ)": 41.6, "ωB97M-V in C-PCM": 44.9}, {"member": "HF₂⁻", "note": "Associative.", "ωB97M-V": 55.9, "PBE0-D3(BJ)": 51.4, "r²SCAN-D4": 53.2, "LC-ωPBE-D3(BJ)": 58.5, "ωB97M-V in C-PCM": 49.8}, {"member": "HF with H₃O⁺", "note": "Associative. Its zero leaves out the coming together of HF and H₃O⁺ from a dilute bath, whose free energy is +21 kJ/mol by ωB97M-V at 1 mol/L, from three waters round each.", "ωB97M-V": 37.1, "PBE0-D3(BJ)": 42.9, "r²SCAN-D4": 38.7, "LC-ωPBE-D3(BJ)": 40.0, "ωB97M-V in C-PCM": 42.3}, {"member": "H₃PO₄", "note": "Associative.", "ωB97M-V": 54.3, "PBE0-D3(BJ)": 59.4, "r²SCAN-D4": 57.6, "LC-ωPBE-D3(BJ)": 60.8, "ωB97M-V in C-PCM": 61.2}, {"member": "water, helped by H₃PO₄", "note": "Associative.", "ωB97M-V": 51.4, "r²SCAN-D4": 46.9, "LC-ωPBE-D3(BJ)": 52.9}]}, {"quantity": "the path's highest free energy above the separate reactants at 25 °C, in kJ/mol", "methods_and_checks": ["Each cluster is a free molecule, whose name gives the bond that breaks after a dash, or as atoms 1 and 2 of its SMILES, and one step's rate isn't a film's etch rate. The functionals' values are def2-TZVPD single points by PySCF 2.15.1, in SMD water unless another continuum is named, on B3LYP-D4's structures, which a learned potential proposed, and with B3LYP-D4's vibrations. Any CCSD(T) is Psi4 1.11's DLPNO, with MP2's correction to the basis limit and ωB97M-V's solvation. The separate reactants are the cluster alone, and the etchant with its waters, each at 1 mol/L but for water, which is pure. Every method's barrier is along the path whose top is the lowest found by ωB97M-V, though it may start from a minimum beside that path, and every method's highest free energy is on that same path, which needn't be the lowest by the other methods. These calculations missed their check against measurements. ωB97M-V's barriers are 13 kJ/mol (17%) off on average for molecules in water, and order 49 of 53 clearly different pairs rightly, but its differences are about as far off as the measured ones are large. Against films' etch rates it's 27 kJ/mol (30%) off for Si, Ge and their compounds, and 44 (54%) too low for metals' oxides. It orders only 24 of 35 clear pairs of films rightly, and wrongly makes nitride faster than silica in dilute HF, and Ge slower than Si in H₂O₂.", "A metal starts with at most four neighbours here, fewer than it has in many solids, and so may react far more easily than its film. Its levels include its uptake of water, which is taken to be fast, so they aren't like for like with a nonmetal's. It can take up only the case's own few waters, which it shares with any second metal, so it may still have too few.", {"for": ["OH⁻", "H₃O⁺ (hydrolysis)", "water, helped by H₃PO₄"], "about": "Water's own path also runs in such a bath, so a barrier above water's doesn't mean that this etchant slows the step."}, {"for": ["HF with H₃O⁺"], "about": "The etchant's parts start together, and the cost of bringing them together from a dilute bath is left out."}], "members": [{"member": "water", "ωB97M-V": -12.1, "PBE0-D3(BJ)": 9.0, "r²SCAN-D4": -9.6, "LC-ωPBE-D3(BJ)": -8.0}, {"member": "OH⁻", "ωB97M-V": -62.9, "PBE0-D3(BJ)": -37.5, "r²SCAN-D4": -56.7, "LC-ωPBE-D3(BJ)": -54.2, "ωB97M-V in C-PCM": -92.2}, {"member": "H₃O⁺ (hydrolysis)", "ωB97M-V": -10.8, "PBE0-D3(BJ)": 9.3, "r²SCAN-D4": -8.9, "LC-ωPBE-D3(BJ)": -7.2, "ωB97M-V in C-PCM": -12.4}, {"member": "HF", "ωB97M-V": -29.8, "PBE0-D3(BJ)": -11.0, "r²SCAN-D4": -29.0, "LC-ωPBE-D3(BJ)": -26.4, "ωB97M-V in C-PCM": -43.0}, {"member": "F⁻", "ωB97M-V": -18.5, "PBE0-D3(BJ)": 1.7, "r²SCAN-D4": -20.5, "LC-ωPBE-D3(BJ)": -8.9, "ωB97M-V in C-PCM": -48.1}, {"member": "HF₂⁻", "ωB97M-V": -25.6, "r²SCAN-D4": -28.7, "ωB97M-V in C-PCM": -54.6}, {"member": "HF with H₃O⁺", "ωB97M-V": -59.3, "PBE0-D3(BJ)": -25.7, "r²SCAN-D4": -41.8, "LC-ωPBE-D3(BJ)": -46.7, "ωB97M-V in C-PCM": -63.5}, {"member": "H₃PO₄", "ωB97M-V": -8.9, "PBE0-D3(BJ)": 8.5, "r²SCAN-D4": -5.6, "LC-ωPBE-D3(BJ)": -3.0, "ωB97M-V in C-PCM": -19.1}, {"member": "water, helped by H₃PO₄", "ωB97M-V": -19.9, "r²SCAN-D4": -18.3, "LC-ωPBE-D3(BJ)": -17.8}]}, {"quantity": "the free energy of the whole reaction with the neutral reagent, between separate molecules with no explicit water at 25 °C, in kJ/mol", "methods_and_checks": ["Each cluster is a free molecule, whose name gives the bond that breaks after a dash, or as atoms 1 and 2 of its SMILES, and one step's rate isn't a film's etch rate. The functionals' values are def2-TZVPD single points by PySCF 2.15.1, in SMD water unless another continuum is named, on B3LYP-D4's structures, which a learned potential proposed, and with B3LYP-D4's vibrations. Any CCSD(T) is Psi4 1.11's DLPNO, with MP2's correction to the basis limit and ωB97M-V's solvation. The separate reactants are the cluster alone, and the etchant with its waters, each at 1 mol/L but for water, which is pure.", "Against eight measured equilibria, ωB97M-V's net reactions are 28 kJ/mol (109%) too favourable for the four in which HF replaces a borate's OH, and 6 (47%) off on average for the rest.", {"for": ["HF"], "about": "Against the NBS tables (Wagman et al., J. Phys. Chem. Ref. Data 11, Suppl. 2, 1982), ωB97M-V in SMD hydrates a lone HF 14 kJ/mol (43%) too weakly, and a water 4 kJ/mol (16%) too strongly, which by itself makes the side with HF too high."}], "members": [{"member": "water", "ωB97M-V": 28.6, "PBE0-D3(BJ)": 28.3, "r²SCAN-D4": 26.3, "LC-ωPBE-D3(BJ)": 30.6, "CCSD(T)": 29.7, "ωB97M-V in C-PCM": 24.9}, {"member": "HF", "ωB97M-V": 16.9, "PBE0-D3(BJ)": 17.5, "r²SCAN-D4": 11.5, "LC-ωPBE-D3(BJ)": 21.0, "CCSD(T)": 15.3, "ωB97M-V in C-PCM": 15.6}, {"member": "H₃PO₄", "ωB97M-V": 53.0, "PBE0-D3(BJ)": 52.3, "r²SCAN-D4": 51.1, "LC-ωPBE-D3(BJ)": 53.6, "CCSD(T)": 52.2, "ωB97M-V in C-PCM": 50.1}], "agreement": {"margin": 4.0, "all methods": {"on_each_member's_sign": {"agree": 3, "disagree": 0}, "on_each_pair's_order": {"agree": 3, "disagree": 0}}, "PBE0-D3(BJ) against ωB97M-V": {"on_each_member's_sign": {"agree": 3, "disagree": 0}, "on_each_pair's_order": {"agree": 3, "disagree": 0}, "mean_difference": -0.133, "mean_absolute_difference_as_percent_of_the_mean_size": 1.6, "mean_absolute_difference_in_changes_between_members_as_percent_of_their_mean_size": 3.6}, "r²SCAN-D4 against ωB97M-V": {"on_each_member's_sign": {"agree": 3, "disagree": 0}, "on_each_pair's_order": {"agree": 3, "disagree": 0}, "mean_difference": -3.2, "mean_absolute_difference_as_percent_of_the_mean_size": 9.7, "mean_absolute_difference_in_changes_between_members_as_percent_of_their_mean_size": 9.7}, "LC-ωPBE-D3(BJ) against ωB97M-V": {"on_each_member's_sign": {"agree": 3, "disagree": 0}, "on_each_pair's_order": {"agree": 3, "disagree": 0}, "mean_difference": 2.23, "mean_absolute_difference_as_percent_of_the_mean_size": 6.8, "mean_absolute_difference_in_changes_between_members_as_percent_of_their_mean_size": 9.7}, "CCSD(T) against ωB97M-V": {"on_each_member's_sign": {"agree": 3, "disagree": 0}, "on_each_pair's_order": {"agree": 3, "disagree": 0}, "mean_difference": -0.433, "mean_absolute_difference_as_percent_of_the_mean_size": 3.6, "mean_absolute_difference_in_changes_between_members_as_percent_of_their_mean_size": 7.5}, "ωB97M-V in C-PCM against ωB97M-V": {"on_each_member's_sign": {"agree": 3, "disagree": 0}, "on_each_pair's_order": {"agree": 3, "disagree": 0}, "mean_difference": -2.63, "mean_absolute_difference_as_percent_of_the_mean_size": 8.0, "mean_absolute_difference_in_changes_between_members_as_percent_of_their_mean_size": 6.6}}}]}